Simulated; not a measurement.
{"formula": "WO2F", "space_group": "Pc", "property": "altermagnetism and spin splitting", "method": {"name": "r²SCAN+U (U = 3 eV on W)", "program": "dft", "known_error": "Its classing of a given order agreed with a second analysis for all 137 antiferromagnets in our tests, so it is as sure as the calculated order and structure."}, "notes": ["These values belong to the calculated collinear order, which may well not be the real one, and another order would have others.", "The values leave out spin–orbit coupling.", "The remaining notes are on the crystal's structure and ground state.", "The gap in r²SCAN+U may be too narrow, but a U on Mo or W can also open a gap in a crystal that is really a metal.", "The magnetic orders were compared without spin–orbit coupling, which is strong on W, and can change which is lowest.", "r²SCAN+U can choose the wrong magnetic order, or give one to a crystal that really has none.", "A U can give moments to a compound with one d electron that really has none, as it does the metal SrVO₃, and VO₂, whose ions really pair.", "With a U, an order of the d orbitals can distort a crystal far more than it really does."], "caution": "The crystal's structure or ground state is in some doubt; see the notes after the results.", "values": {"is_altermagnet": false, "largest_spin_moment_within_a_sphere_μB": 0.45}, "structure": {"cell": {"a": 5.536, "b": 5.561, "c": 9.344, "beta": 126.29}, "sites": [["W", "2a", 0, 0.2233, 0], ["W", "2a", 0.4446, 0.2761, 0.4994], ["O", "2a", 0.1778, 0.0429, 0.4987], ["O", "2a", 0.2297, 0.25, 0.2543], ["O", "2a", 0.2395, 0.4558, 0.9977], ["O", "2a", 0.7143, 0.2511, 0.7456], ["F", "2a", 0.6878, 0.0219, 0.0011], ["F", "2a", 0.7453, 0.4992, 0.0024]], "relaxed_in": "r²SCAN+U (U = 3 eV on W)", "starting_structure": "a calculated one from the Alexandria database"}, "ground_state": {"method": "r²SCAN+U", "program": "dft", "energy_above_hull_meV_per_atom": 0, "magnetic_order": "antiferromagnetic"}, "notes_on_the_results": {"notes": ["In the calculated order, spins are opposed in half of the W1–W2 pairs at 3.72 Å and in half at 3.79 Å. An element's sites are numbered as they come in the structure. The real crystal's pattern can be another.", "It isn't an altermagnet, since a translation takes one spin's atoms to the other's, which makes the two spins' bands the same at every k-point. None of the orders that were searched is one.", "The remaining notes are on the crystal's structure and ground state.", "The crystal's structure is within 0.1 Å of space group Pmn2_1.", "The crystal's relaxation began in space group Cc with 8 atoms in the primitive cell, and didn't keep that symmetry.", "The lowest calculated mixture of competing phases rests on the fitted energy of W, with which that metal's compounds are usually off by 0.1 eV for each of its atoms, and seldom by over 0.3. Alloys and other metal-rich compounds of W are left out in r²SCAN+U, and one of them might lower the mixture.", "Against the structure on which the magnetic orders were first compared, the lowest one's relaxation shifts atoms by up to 0.32 Å.", "The ground state's band edges weren't searched for again with spin–orbit coupling, so its gap with that may be too wide."]}}